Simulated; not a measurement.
{"formula": "Hf3Fe2In", "space_group": "P4/mmm", "property": "magnetic ground state among collinear orders", "method": {"name": "r²SCAN", "program": "dft", "known_error": "On metals of V to Ni other than oxides and halides in our tests, it told rightly whether a magnet has a net moment or is an antiferromagnet in 82 of 96, made strong magnets' net moments 14% too large on average, and gave moments to 13 of 22 that have no magnetic order. Its competing phases and elements may have used any of our builds. Put on one zero, their energies agreed within 0.13 meV per atom in nine of ten, but about one magnetic run in fifty ended in another state."}, "notes": ["The moments are spins alone, and a site's is that within a sphere whose radius is about 0.4 of its atom's shortest bond.", "A label such as Hf1 counts that element's sites, in the structure's order.", "The values with spin–orbit coupling rest on a further run, with no atom moved and the spins started along c. All the others leave it out.", "The polarisation is averaged over about 0.1 eV.", "Moments that are too large can reverse the polarisation's sign, as they do in iron.", "r²SCAN puts the magnetic metals Cr, Fe and Co too low in energy beside many of their compounds, so one that has been made can seem unstable, most of all where that element is among its competing phases.", "In our tests r²SCAN made most magnetic metals' net moments too large, a few by over half. A weak moment can be several times too large, and even a large one may not be real."], "caution": "Some of these results are doubtful; see the notes after them.", "values": {"magnetic_order": "ferromagnetic", "kind_of_order_is_decided_in_this_method": true, "net_moment_μB_per_formula_unit": 1.56, "magnetisation_T": 0.17, "site_moments_μB": {"Hf1": -0.41, "Hf2": -0.25, "Fe": 1.69}, "spin_polarisation_at_fermi_level_percent": 6, "with_spin_orbit": {"sizes_of_spin_moments_μB": {"Hf": {"from": 0.26, "to": 0.41}, "Fe": 1.65}, "net_spin_moment_μB_per_formula_unit": 1.43}, "without_it_on_the_same_k_points": {"sizes_of_spin_moments_μB": {"Hf": {"from": 0.26, "to": 0.42}, "Fe": 1.65}, "net_spin_moment_μB_per_formula_unit": 1.42}, "list_of_orders": [{"order": "parallel spins", "energy_meV_per_magnetic_atom": 0}, {"order": "spins opposed in none of the Fe–Fe pairs at 3.23 Å, none at 3.29 Å and all at 6.99 Å", "energy_meV_per_magnetic_atom": 15.2}, {"order": "spins opposed in none of the Fe–Fe pairs at 3.23 Å, all at 3.29 Å and all at 6.99 Å", "energy_meV_per_magnetic_atom": 59}, {"order": "spins opposed in 1/4 of the Fe–Fe pairs at 3.23 Å, none at 3.29 Å and none at 6.99 Å", "energy_meV_per_magnetic_atom": 61}, {"order": "spins opposed in all of the Fe–Fe pairs at 3.23 Å, none at 3.29 Å and all at 6.99 Å", "energy_meV_per_magnetic_atom": 150}]}, "structure": {"cell": {"a": 3.232, "c": 10.276}, "sites": [["Hf", "1a", 0, 0, 0], ["Hf", "2g", 0, 0, 0.2981], ["Fe", "2h", 0.5, 0.5, 0.1599], ["In", "1d", 0.5, 0.5, 0.5]], "relaxed_in": "r²SCAN", "starting_structure": "a calculated one from the Alexandria database"}, "ground_state": {"method": "r²SCAN", "program": "dft", "energy_above_hull_meV_per_atom": 70}, "notes_on_the_results": {"notes": ["By their coarse meshes of k-points, the list's energies can be several meV off.", "The opposed moments on Hf are too small to count in the order's name, and over 0.5 μB they would make it ferrimagnetic.", "This is the lowest state found from 25 collinear starts. The list's distances and energies, per Fe, are from rougher runs with fewer k-points, on the structure relaxed from parallel spins. With the full k-points, and relaxed only where that promised a gain, the best other state lies 15.8 meV per Fe higher. The list leaves out further states, from +64 up."]}}